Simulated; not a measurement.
{"formula": "CaNiAl3", "space_group": "I4mm", "property": "electric field gradients and quadrupole couplings", "method": {"name": "r²SCAN", "program": "our DFT code", "known_error": "In our tests on 74 crystals, 83 quadrupole couplings of various elements lay typically 10% from the measured ones, and within 25% four times in five, though small ones can be far off."}, "notes": ["The gradients are for atoms at rest. Vzz is the tensor's principal value of largest size. A coupling is the size of eQVzz/h, for the isotope's tabulated quadrupole moment Q (Stone, IAEA, INDC(NDS)-0833, 2021). A site's number counts its element's sites in the structure's order.", "The gradient at Ni is less sure than the known error says. In our repeats of gradients over 0.3 × 10²¹ V/m² that passed our other checks, our DFT code's and VASP's sizes differed by over a quarter at 17 of 48 sites of Ni and 12 of 44 of Ir, against 4% of all others."], "caution": "Some of these results are doubtful; see the notes after them.", "values": {"sites": {"Ca": {"Vzz_1e21_V_per_m2": 1.73, "asymmetry": 0.0, "isotope": "43Ca", "quadrupole_coupling_size_MHz": 1.71, "highest_NQR_line_MHz": 0.367}, "Ni": {"Vzz_1e21_V_per_m2": 0.87, "asymmetry": 0.0, "isotope": "61Ni", "quadrupole_coupling_size_MHz": 3.39, "highest_NQR_line_MHz": 1.7}, "Al1": {"Vzz_1e21_V_per_m2": -1.24, "asymmetry": 0.0, "Vzz_axis": "along c (towards a neighbouring Ni)", "isotope": "27Al", "quadrupole_coupling_size_MHz": 4.41, "highest_NQR_line_MHz": 1.32}, "Al2": {"Vzz_1e21_V_per_m2": 1.49, "asymmetry": 0.52, "Vzz_axis": "at right angles to c", "isotope": "27Al", "quadrupole_coupling_size_MHz": 5.28, "highest_NQR_line_MHz": 1.51}}}, "structure": {"cell": {"a": 4.164, "c": 10.623}, "sites": [["Ca", "2a", 0, 0, 0], ["Ni", "2a", 0, 0, 0.3747], ["Al", "2a", 0, 0, 0.5964], ["Al", "4b", 0, 0.5, 0.2618]], "relaxed_in": "r²SCAN", "starting_structure": "a calculated one from the Alexandria database"}, "ground_state": {"method": "r²SCAN", "program": "our DFT code", "energy_above_hull_meV_per_atom": 106, "magnetic_order": "none"}, "notes_on_the_results": {"notes": ["By Löwdin's projections, Al1's p orbital along the axis of Vzz holds 0.79 electrons, and the two across it 0.77 each on average; Al2's p orbital along the axis of Vzz holds 0.68 electrons, and the two across it 0.80 each on average. These counts move charge from anions to cations, so they compare only between sites with like neighbours, and to about 0.03 electron. In our tests an imbalance of under 0.2 electron followed the gradient poorly.", "At Ca and Ni, a coarser mesh of k-points may change the gradient by up to a quarter, or by 0.04 × 10²¹ V/m² where it is small.", "The remaining notes are on the crystal's structure and ground state.", "Another structure of this formula, one from Alexandria in space group Pnma, lies 89 meV per atom below the crystal."]}, "run_times": {"this_property": ["Our DFT code, r²SCAN single point with electric field gradients, 2 runs (5 atoms): 22 s (2,025 k-points) and 39 s (4,608 k-points) on 4 vCPUs (Intel Xeon).", "Our DFT code, r²SCAN single point (5 atoms, 972 k-points): 24 s on 4 vCPUs (Intel Xeon).", "Together these used 5.7 vCPU-minutes."]}}